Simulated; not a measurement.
{"formula": "Mg5In2", "space_group": "Ibam", "property": "orbital make-up of the electronic states", "method": {"name": "r²SCAN, with Löwdin's projections of the states", "program": "our DFT code", "known_error": "In our tests on 61 crystals, our DFT code and VASP agreed within 0.05 eV on a centre and 1 point on a share nine times in ten, but another choice of orbitals often changes a share by 10 to 60% of itself, and typically moves a centre by 0.1 eV, or by 0.3 for an early metal's d and 0.7 for a metal's p."}, "notes": ["Our DFT code projects the states on free atoms' orbitals, made orthogonal by Löwdin's method, and our own script averages over energy, so counts and shares are approximate.", "A shell's centre is the mean energy of the middle 80% of its filled states, over all its element's atoms, and its marks are the means around their 10% and 90% points. Its count includes its share of the bonds, so a formally empty shell has one too.", "Energies are from the Fermi level, and states are counted down to −17 eV. A shell may have gaps between its marks, so its centre is a mean and needn't be a level. Weight in a distant band can pull a mark far out, and the centre too.", "Densities of states are of both spins, and are converged to about 5%, except beside narrow peaks and in dips. Those at the Fermi level are averaged over about 0.1 eV, so beside a steep edge they take in its tail.", "These states are calculated without spin–orbit coupling, which would split In 5p."], "caution": "Some of these results are doubtful; see the notes after them.", "structure": {"cell": {"a": 7.311, "b": 14.091, "c": 6.216}, "sites": [["Mg", "4a", 0, 0, 0.25], ["Mg", "8g", 0, 0.2327, 0.25], ["Mg", "8j", 0.1642, 0.4115, 0], ["In", "8j", 0.2326, 0.622, 0]], "relaxed_in": "r²SCAN", "starting_structure": "a calculated one from the Materials Project"}, "values": {"filled_shells": {"In 5s": {"electrons_per_atom": 1.6, "centre_eV": -5.91, "lower_mark_eV": -7.7, "upper_mark_eV": -2.3}, "In 5p": {"electrons_per_atom": 3.9, "centre_eV": -2.37, "lower_mark_eV": -4.7, "upper_mark_eV": -0.5}}, "states_at_the_fermi_level_per_eV_per_atom": 0.35, "mean_states_per_eV_per_atom_in_ranges_from_the_fermi_level": {"−1.5 to 0 eV": 0.37, "−0.3 to 0 eV": 0.34, "0 to 0.3 eV": 0.32, "0 to 1.5 eV": 0.34}, "shares_at_the_fermi_level_percent": {"In 5p": 52, "In 5s": 4, "the rest": 44}, "states_at_the_fermi_level_per_eV_per_atom_of_its_element": {"In 5s": 0.049, "In 5p": 0.64}}, "ground_state": {"method": "r²SCAN", "program": "our DFT code", "energy_above_hull_meV_per_atom": 0, "magnetic_order": "none"}, "notes_on_the_results": {"notes": ["Within 1.5 eV of the Fermi level the density of states, per eV and atom and averaged over about 0.1 eV, is highest (0.43) at the upper end of that range. Within 1.5 eV of the Fermi level it is lowest (0.26) at +0.30 eV.", "The rest of the states lies in shells that aren't named, such as most elements' outer s, or in no orbital, as between the atoms. At the Fermi level it is so large that the named shells are a poor description. Most metals' empty p shells aren't projected on, so their neighbours' counts and shares take in part of that weight."]}, "run_times": {"this_property": ["Our DFT code, r²SCAN single point with density of states (14 atoms, 6×6×6 k-mesh, 12×12×12 k-mesh for the density of states): 34 s on 16 vCPUs (AMD EPYC)."]}}